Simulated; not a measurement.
{"formula": "NaTl2RuF6", "space_group": "Fm-3m", "property": "relaxed structure and formation energy", "method": {"name": "r²SCAN", "program": "our DFT code", "known_error": "On oxides and halides in our tests, it missed measured formation enthalpies by 0.07 eV per atom and volumes by 1% on average. Its competing phases and elements may have used any of our builds. Put on one zero, their energies agreed within 0.13 meV per atom in nine of ten, but about one magnetic run in fifty ended in another state."}, "notes": ["A learned potential took the relaxation's first steps, and DFT finished it. No distortion of lower symmetry was looked for, except any that an order of spins or orbitals brings, so the crystal may be unstable against one.", "The values with spin–orbit coupling rest on a further run, with no atom moved and the spins started along c. All the others leave it out. In our tests on six compounds, our DFT code and VASP differed by 0.01 eV per atom on average in the coupling's effect on the formation energy.", "The hull is built from a list of measured and predicted phases of these elements, in the same method. Most of those were relaxed by a learned potential and then loosely by DFT, which in a few left the potential's cell as it was.", "In our tests the cohesive energies of 22 transition metals missed by 0.4 eV per atom on average, and a compound carries its elements' errors in proportion.", "Without spin–orbit coupling, which lowers free atoms of Tl, Pb, Bi and Po, the cohesive energy is too high.", "The formation energy is relative to bcc Na, hcp Tl, hcp Ru and F₂ molecules.", "Our list of phases has no other structure of this formula, so none was compared.", "Its gap is called direct or indirect in the zone of the magnetic cell, which is twice as large as the crystal's primitive cell and folds its bands.", "The magnetic orders were compared without spin–orbit coupling, which is strong on Ru, and can change which is lowest.", "r²SCAN can choose the wrong magnetic order, or give one to a crystal that really has none."], "caution": "Some of these results are doubtful; see the notes after them.", "structure": {"cell": {"a": 8.513}, "sites": [["Na", "4a", 0, 0, 0], ["Tl", "8c", 0.25, 0.25, 0.25], ["Ru", "4b", 0.5, 0.5, 0.5], ["F", "24e", 0.2645, 0, 0]], "relaxed_in": "r²SCAN", "before_relaxation": {"source": "a calculated one from the Alexandria database", "space_group": "Fm-3m", "cell": {"a": 8.68}, "sites": [["Na", "4a", 0, 0, 0], ["Tl", "8c", 0.25, 0.25, 0.25], ["Ru", "4b", 0.5, 0.5, 0.5], ["F", "24e", 0.2659, 0, 0]]}}, "values": {"formation_energy_eV_per_atom": -2.187, "energy_above_hull_meV_per_atom": 0, "cohesive_energy_eV_per_atom": 3.87, "band_gap_eV": 0.84, "gap_is_direct": false, "least_direct_gap_eV": 0.87, "density_g_per_cm3": 6.96, "volume_Å3_per_atom": 15.42, "magnetic_order": "antiferromagnetic", "kind_of_order_is_decided_in_this_method": false, "net_moment_μB_per_formula_unit": 0.0, "formation_energy_with_spin_orbit_eV_per_atom": -2.148, "band_gap_with_spin_orbit_eV": 0.82, "dimensions_of_bonding": 3, "is_polar": false, "nearest_neighbours_Å": {"Ru–F": 2.01, "Na–F": 2.25, "Tl–F": 3.01}, "neighbours": {"Na": "6 F at 2.25 Å [NaF₆ octahedron]", "Tl": "12 F at 3.01 Å [TlF₁₂ cuboctahedron]", "Ru": "6 F at 2.01 Å [RuF₆ octahedron]", "F": "1 Ru at 2.01 Å, 1 Na at 2.25 Å and 4 Tl at 3.01 Å"}, "shortest_distances_of_other_pairs_Å": {"Na–Tl": 3.69, "Tl–Ru": 3.69}, "lowest_mixture_of_other_formulas": [{"formula": "Tl2RuF6", "space_group": "P-3m1", "share_of_atoms": 0.675, "formation_energy_eV_per_atom": -2.069, "structure_is_from": "OQMD"}, {"formula": "NaF", "space_group": "Fm-3m", "share_of_atoms": 0.2, "formation_energy_eV_per_atom": -2.951, "structure_is_from": "the Materials Project"}, {"formula": "TlF", "space_group": "Pbcm", "share_of_atoms": 0.1, "formation_energy_eV_per_atom": -1.882, "structure_is_from": "the Materials Project"}, {"formula": "Ru", "share_of_atoms": 0.025}], "energy_above_that_mixture_meV_per_atom": -12}, "notes_on_the_results": {"notes": ["The lowest orders that were compared lie within 1 meV per magnetic atom of each other, so in this method the crystal would order only below about 10 K, if at all, unless other pairs of spins couple more strongly.", "Through its 6 F, Na shares faces with 8 Tl, and corners with 6 Ru. Through its 12 F, Tl shares faces with 4 Na, 6 Tl and 4 Ru, and corners with 12 Tl. Through its 6 F, Ru shares faces with 8 Tl, and corners with 6 Na.", "The relaxed crystal is itself among the listed phases, one from Alexandria.", "The magnetic order is undecided, since the lowest states are too close to rank with confidence.", "A distortion to a lower symmetry strains the crystal by up to 1.3% and shifts atoms by up to 0.02 Å, which is averaged out in the structure that is given. Before that averaging, Ru has 6 F (4 at 1.98 and 2 at 2.05 Å).", "Without a U, the gap in r²SCAN of a compound with moments on an open d shell can be several times too narrow."]}, "run_times": {"relaxation_and_ground_state": ["The learned potential PET-MAD, first guess at the structure, which DFT may not use (10 atoms): 8 s on 4 vCPUs (AMD EPYC).", "Our DFT code, r²SCAN single point, 7 runs (10 atoms, spin-polarised): from 11 s (5×5×5 k-mesh, light settings) to 23 s (256 k-points, light settings) on 4 vCPUs (Intel Xeon), summing to 99 s.", "Our DFT code, r²SCAN relaxation, 2 runs (10 atoms, spin-polarised): 15 s (8×8×8 k-mesh, 2 steps) and 46 s (6×6×6 k-mesh, 5 steps) on 16 vCPUs (Intel Xeon).", "Our DFT code, r²SCAN single point, 12 runs: from 7 s (10 atoms, 5×5×5 k-mesh, light settings) to 25 s (20 atoms, 64 k-points, spin-polarised, light settings) on 4 vCPUs (Intel Xeon), summing to 3.0 min.", "Our DFT code, r²SCAN single point, 3 runs (spin-polarised): from 8 s (20 atoms, 64 k-points, light settings) to 57 s (40 atoms, 64 k-points, light settings) on 16 vCPUs (Intel Xeon), summing to 78 s.", "Our DFT code, r²SCAN relaxation, 5 runs (spin-polarised): from 15 s (10 atoms, 5×5×5 k-mesh, 6 steps) to 96 s (40 atoms, 36 k-points, 8 steps) on 16 vCPUs (Intel Xeon), summing to 3.4 min.", "Our DFT code, r²SCAN single point with band energies, 3 runs (20 atoms, spin-polarised): from 17 s (36 k-points, bands at 12 k-points) to 37 s (144 k-points, bands at 101 k-points) on 16 vCPUs (Intel Xeon), summing to 84 s.", "Our DFT code, r²SCAN+SOC single point with band energies (20 atoms, 36 k-points, bands at 12 k-points): 32 s on 16 vCPUs (Intel Xeon).", "Together these used 2.4 vCPU-hours."]}}